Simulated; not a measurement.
{"formula": "TaS2", "space_group": "R-3m", "property": "one free layer's structure and bands, and the energy to peel it off the crystal", "method": {"name": "r²SCAN+rVV10", "program": "dft", "known_error": "In our tests its exfoliation energies lay within the wide scatter of measurements for three crystals and 35% under the one measurement for a fourth, and of gapless layers only graphene has been compared, whose work function it put 0.3 eV too low."}, "notes": ["The layer's values leave out spin–orbit coupling.", "The shortest contact between the crystal's layers is S–S.", "The layer was relaxed with about 14 Å of vacuum between its images, keeping its symmetry, and wasn't tested for distortions or unstable vibrations. Its cell is converged to about 0.3% by its stress, with any steps made between relaxations in fixed cells.", "The space group and the ground state are the bulk crystal's, as are the sizes of the errors in the later notes, though their warnings about the method hold for the layer too."], "caution": "Some of these results are doubtful; see the notes after them.", "values": {"exfoliation_energy_meV_per_Å2": 22.2, "exfoliation_energy_meV_per_atom": 73, "exfoliation_energy_from_a_better_stacking_meV_per_Å2": 23.0, "layer_band_gap_eV": 0.0, "layer_states_at_fermi_level_per_eV_per_atom": 0.48, "layer_work_function_eV": 5.16, "layer_magnetic_order": "none", "layer_thickness_between_outermost_nuclei_Å": 3.04, "layer_strain_when_freed_percent": 0.0, "layer_spacing_in_the_crystal_Å": 6.03, "shortest_contact_between_layers_Å": 3.51}, "structure": {"free_layer": {"layer_group_in_its_standard_setting": "p-3m1", "cell": {"a": 3.365, "b": 3.365, "gamma": 120.0}, "columns": ["element", "x", "y", "height_Å"], "atoms": [["Ta", 0.0, 0.0, 0.0], ["S", 0.3333, 0.6667, -1.519], ["S", 0.6667, 0.3333, 1.519]], "relaxed_in": "r²SCAN+rVV10"}, "bulk_crystal": {"cell": {"a": 3.365, "c": 36.175}, "sites": [["Ta", "6c", 0, 0, 0.0824], ["S", "6c", 0, 0, 0.2088], ["S", "6c", 0, 0, 0.3738]], "relaxed_in": "r²SCAN+rVV10", "starting_structure": "a calculated one from the Materials Project"}}, "ground_state": {"method": "r²SCAN+rVV10", "program": "dft", "energy_above_hull_meV_per_atom": 26, "magnetic_order": "none"}, "notes_on_the_results": {"notes": ["By an estimate from runs of rigid layers, the crystal would gain 0.8 meV/Å² by sliding its layers to another stacking.", "The remaining notes are on the crystal's structure and ground state.", "The crystal lies 26 meV per atom above another structure of this formula, a measured one (COD 9007815) in space group P6_3/mmc."]}, "run_times": {"this_property": ["r²SCAN+rVV10 single point, 9 runs (6 atoms, 1,734 k-points): 8 to 30 s each on 16 vCPUs, summing to 2.8 min.", "r²SCAN+rVV10 single point, 4 runs (3 atoms, 289 k-points, cell with vacuum): from 7 s to 31 s (spin-polarised) on 4 vCPUs, summing to 71 s.", "r²SCAN+rVV10 relaxation in a fixed cell, 2 runs (3 atoms, 289 k-points, cell with vacuum): 18 s (3 steps) and 33 s (4 steps) on 4 vCPUs (Intel Xeon).", "r²SCAN+rVV10 single point with band energies (3 atoms, 289 k-points, bands at 161 k-points, cell with vacuum): 17 s on 4 vCPUs (Intel Xeon).", "Together these used 54 vCPU-minutes."]}}